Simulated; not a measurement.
{"formula": "CsTlHgTe2", "space_group": "P2/c", "property": "relaxed structure and formation energy", "method": {"name": "r²SCAN+rVV10", "program": "our DFT code"}, "notes": ["A learned potential took the relaxation's first steps, and DFT finished it. No distortion of lower symmetry was looked for, except any that an order of spins or orbitals brings, so the crystal may be unstable against one.", "The values with spin–orbit coupling rest on a further run, with no atom moved. All the others leave it out. In our tests on six compounds, our DFT code and VASP differed by 0.01 eV per atom on average in the coupling's effect on the formation energy.", "The hull is built from a list of measured and predicted phases of these elements, in the same method. Most of those were relaxed by a learned potential and then loosely by DFT, which in a few left the potential's cell as it was.", "Without spin–orbit coupling, which lowers free atoms of Tl, Pb, Bi and Po, the cohesive energy is too high.", "Our list of phases has no other structure of this formula, so none was compared.", "Without spin–orbit coupling, a narrow gap in r²SCAN+rVV10 of a compound of Sb, Te, Hg or Tl can be too wide as well as too narrow."], "caution": "Some of these results are doubtful; see the notes after them.", "values": {"formation_energy_eV_per_atom": -0.584, "energy_above_hull_meV_per_atom": 40, "cohesive_energy_eV_per_atom": 2.36, "band_gap_eV": 1.17, "gap_is_direct": false, "least_direct_gap_eV": 1.33, "density_g_per_cm3": 6.78, "volume_Å3_per_atom": 38.83, "magnetic_order": "none", "formation_energy_with_spin_orbit_eV_per_atom": -0.573, "band_gap_with_spin_orbit_eV": 1.14, "least_direct_gap_with_spin_orbit_eV": 1.27, "dimensions_of_bonding": 3, "is_polar": false, "nearest_neighbours_Å": {"Hg–Te": 2.68, "Tl–Te": 3.18, "Cs–Te": 3.8}, "neighbours": {"Cs": "8 Te at 3.80 to 4.19 Å [distorted CsTe₈ cube]", "Tl": "4 Te (2 at 3.18 and 2 at 3.63 Å), 2 Hg at 3.39 Å and 2 Tl at 3.72 Å", "Hg": "2 Te at 2.68 Å (180° apart) and 2 Tl at 3.39 Å [2 more Te at 3.75 Å]", "Te": "1 Hg at 2.68 Å, 2 Tl at 3.18 and 3.63 Å and 4 Cs at 3.80 to 4.19 Å"}, "shortest_distances_of_other_pairs_Å": {"Hg–Hg": 3.62}, "lowest_mixture_of_other_formulas": [{"formula": "Cs2Hg3Te4", "space_group": "Ibam", "share_of_atoms": 0.45, "formation_energy_eV_per_atom": -0.629, "structure_is_by_analogy": true}, {"formula": "Tl2Te", "space_group": "C2/c", "share_of_atoms": 0.3, "formation_energy_eV_per_atom": -0.342, "structure_is_from": "the Materials Project"}, {"formula": "Cs2HgTe2", "space_group": "Ibam", "share_of_atoms": 0.25, "formation_energy_eV_per_atom": -0.955, "structure_is_from": "our own calculations"}], "energy_above_that_mixture_meV_per_atom": 40}, "structure": {"cell": {"a": 8.322, "b": 6.606, "c": 7.234, "beta": 102.51}, "sites": [["Cs", "2e", 0, 0.2385, 0.25], ["Tl", "2f", 0.5, 0.0658, 0.25], ["Hg", "2b", 0.5, 0.5, 0], ["Te", "4g", 0.248, 0.2736, 0.8184]], "relaxed_in": "r²SCAN+rVV10", "before_relaxation": {"source": "a calculated one from the Alexandria database", "space_group": "P2/c", "cell": {"a": 8.963, "b": 7.458, "c": 7.319, "beta": 113.2}, "sites": [["Cs", "2e", 0, 0.2722, 0.25], ["Tl", "2f", 0.5, 0.0026, 0.25], ["Hg", "2b", 0.5, 0.5, 0], ["Te", "4g", 0.2471, 0.2746, 0.8711]]}}, "notes_on_the_results": {"notes": ["The crystal's relaxation moved far from the starting structure.", "Through its 4 Te, Tl shares edges with 2 Tl. That count leaves out Cs and Hg.", "The formation energy is relative to bcc Cs, hcp Tl, solid Hg and trigonal Te.", "No moments survive from a start with parallel spins.", "The band gap is indirect, from the zone-boundary point k = (0.5, 0.5, 0) to the zone-boundary point k = (0.5, 0, 0). The least direct gap lies at a point near k = (0.5, 0.07, 0). Here k is in the reciprocal axes of the conventional cell."], "on_the_method": {"known_error": "On compounds with a large volume per atom in our tests, it missed measured formation enthalpies by 0.06 eV per atom and volumes by 1.7% on average. Its competing phases and elements may have used any of our builds. Put on one zero, their energies agreed within 0.13 meV per atom in nine of ten, but about one magnetic run in fifty ended in another state."}}, "run_times": {"relaxation_and_ground_state": ["The learned potential PET-MAD, first guess at the structure, which DFT may not use (10 atoms): 27 s on 4 vCPUs (Intel Xeon).", "Our DFT code, r²SCAN+rVV10 single point, 2 runs (10 atoms): 12 s (18 k-points) and 23 s (24 k-points, spin-polarised) on 4 vCPUs (Intel Xeon).", "Our DFT code, r²SCAN+rVV10 relaxation, 3 runs (10 atoms): from 6 s (24 k-points, 6 steps) to 23 s (96 k-points, 2 steps) on 16 vCPUs, summing to 38 s.", "Our DFT code, r²SCAN+rVV10 single point with band energies, 2 runs (10 atoms, 24 k-points): 5 s (bands at 51 k-points) and 6 s (bands at 86 k-points) on 16 vCPUs (AMD EPYC).", "Our DFT code, r²SCAN+rVV10 single point with band energies (10 atoms, 24 k-points, bands at 9 k-points): 19 s on 4 vCPUs (Intel Xeon).", "Our DFT code, r²SCAN+rVV10+SOC single point with band energies (10 atoms, 18 k-points, bands at 16 k-points): 16 s on 16 vCPUs (Intel Xeon).", "Together these used 23 vCPU-minutes."]}}